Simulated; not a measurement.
{"formula": "AgAlSnSe4", "space_group": "I-4", "property": "phonon spectrum", "method": {"name": "harmonic phonons by finite displacements in r²SCAN+rVV10", "program": "The DFT code for the forces and phonopy 4.13 for the dynamical matrices, with our own scripts for the force constants, their interpolation and the sums", "known_error": "In our tests of r²SCAN on insulators without moments, the highest optical frequency at Γ, without any longitudinal shift, was typically 1.3% from the measured one (91 crystals) and the entropy at 298 K 1.2% (62), with nine in ten within about 6 and 4%, but one soft polar mode was 30% too low. Those tests had phonopy's usual interpolation, and not this one, which hasn't been tested against measurement. It's least sure for the softest sound waves, which it can make too stiff or too soft, and so for the displacements, above all in layers, chains or molecules."}, "notes": ["The force constants are from frozen waves at 4 distinct wavevectors, on a superlattice that is at least 11 Å across.", "The LO–TO splitting is from Born charges and ε∞ found by perturbation theory with r²SCAN.", "The optical frequencies at Γ are without the shift of the longitudinal modes.", "The sums over the modes are given whether or not the crystal survives to each temperature, and leave out anharmonicity and thermal expansion.", "An instability between the calculated wavevectors could be missed, as could a weak one to a uniform strain.", "The Debye temperature is that of a Debye spectrum with the same mean frequency, and can lie far from the usual one, which rests on the sound waves.", "Wavevectors q are in the reciprocal axes of the conventional cell.", "The values leave out spin–orbit coupling.", "The remaining notes are on the crystal's structure and ground state.", "r²SCAN+rVV10 puts Cu's and Ag's filled d levels too high, so such a compound's gap is typically 0.6 to 1.1 eV too narrow, and can close."], "values": {"has_imaginary_modes": false, "highest_frequency_cm-1": 382, "optical_frequencies_at_gamma_cm-1": [46, 46, 61, 93, 93, 127, 128, 147, 147, 154, 173, 205, 229, 229, 241, 300, 366, 366], "highest_longitudinal_frequency_at_gamma_cm-1": 382, "frequencies_at_zone_boundary_cm-1": {"q = (1/2, 0, 1/2)": [34, 41, 47, 54, 60, 76, 79, 86, 123, 130, 137, 147, 156, 178, 196, 235, 236, 243, 302, 372, 378], "q = (1/2, 1/2, 0)": [36, 42, 42, 50, 55, 69, 78, 80, 129, 136, 143, 147, 149, 185, 196, 228, 239, 243, 305, 370, 382], "q = (0, 0, 1)": [36, 36, 51, 67, 67, 76, 76, 76, 108, 135, 145, 145, 146, 181, 196, 232, 232, 252, 321, 376, 376]}, "dispersion_cm-1": {"(ζ, 0, 0)": {"ζ = 0": [0, 0, 0, 46, 48, 61, 93, 95, 127, 128, 147, 150, 154, 173, 205, 229, 239, 241, 300, 366, 382], "ζ = 1/4*": [25, 28, 39, 46, 52, 60, 88, 91, 126, 127, 141, 150, 156, 174, 202, 232, 239, 241, 300, 368, 380], "ζ = 1/2*": [39, 45, 47, 49, 61, 67, 80, 87, 124, 129, 137, 148, 156, 179, 196, 236, 237, 242, 303, 372, 378], "ζ = 3/4*": [38, 43, 50, 59, 64, 70, 76, 84, 115, 135, 141, 143, 151, 182, 194, 233, 235, 247, 314, 375, 376], "ζ = 1": [36, 36, 51, 67, 67, 76, 76, 76, 108, 135, 145, 145, 146, 181, 196, 232, 232, 252, 321, 376, 376]}, "(ζ, ζ, 0)": {"ζ = 0": [0, 0, 0, 46, 48, 61, 93, 95, 127, 128, 147, 150, 154, 173, 205, 229, 239, 241, 300, 366, 382], "ζ = 1/8*": [17, 23, 30, 47, 49, 60, 90, 92, 127, 127, 146, 147, 157, 174, 203, 230, 240, 241, 300, 367, 381], "ζ = 1/4*": [30, 39, 45, 49, 55, 59, 83, 87, 127, 129, 142, 145, 158, 177, 201, 230, 239, 241, 301, 370, 380], "ζ = 3/8*": [37, 42, 46, 49, 56, 67, 77, 82, 129, 133, 142, 144, 155, 182, 198, 229, 239, 242, 303, 371, 381], "ζ = 1/2": [36, 42, 42, 50, 55, 69, 78, 80, 129, 136, 143, 147, 149, 185, 196, 228, 239, 243, 305, 370, 382]}, "(0, 0, ζ)": {"ζ = 0": [0, 0, 0, 46, 46, 62, 93, 93, 128, 129, 147, 147, 161, 173, 205, 229, 229, 249, 321, 366, 366], "ζ = 1/4*": [16, 16, 25, 48, 48, 61, 92, 92, 122, 133, 147, 147, 159, 174, 203, 230, 230, 249, 321, 367, 367], "ζ = 1/2*": [28, 28, 46, 52, 52, 60, 87, 87, 115, 135, 146, 146, 153, 177, 200, 231, 231, 251, 321, 371, 371], "ζ = 3/4*": [34, 34, 52, 60, 60, 69, 81, 81, 110, 136, 145, 145, 148, 180, 197, 232, 232, 252, 321, 374, 374], "ζ = 1": [36, 36, 51, 67, 67, 76, 76, 76, 108, 135, 145, 145, 146, 181, 196, 232, 232, 252, 321, 376, 376]}}, "density_of_states": {"bin_width_cm-1": 20, "percent_of_modes": [0, 7, 14, 10, 6, 1, 10, 13, 3, 6, 1, 10, 5, 0, 0, 5, 0, 0, 9, 1]}, "mean_frequency_cm-1": 157, "mean_frequency_by_element_cm-1": {"Ag": 76, "Al": 306, "Sn": 143, "Se": 144}, "debye_temperature_of_the_mean_frequency_K": 302, "widest_gap_cm-1": 48, "branch_groups": [{"branches": 8, "range_cm-1": [0, 95], "kinetic_energy_percent": {"Se": 50, "Ag": 26, "Sn": 19}}, {"branches": 5, "range_cm-1": [108, 161], "kinetic_energy_percent": {"Se": 76, "Ag": 17}}, {"branches": 1, "range_cm-1": [173, 186], "kinetic_energy_percent": {"Se": 94}}, {"branches": 1, "range_cm-1": [193, 205], "kinetic_energy_percent": {"Se": 98}}, {"branches": 3, "range_cm-1": [228, 252], "kinetic_energy_percent": {"Se": 59, "Sn": 40}}, {"branches": 1, "range_cm-1": [300, 321], "kinetic_energy_percent": {"Al": 80, "Se": 19}}, {"branches": 2, "range_cm-1": [366, 382], "kinetic_energy_percent": {"Al": 84, "Se": 16}}], "zero_point_energy_meV_per_atom": 29.3, "vibrational_free_energy_meV_per_atom": {"50 K": 28, "100 K": 22, "200 K": -2, "298 K": -37, "600 K": -187, "1000 K": -446}, "vibrational_entropy_J_per_K_mol_atoms": {"50 K": 7.0, "100 K": 16.1, "200 K": 29.6, "298 K": 38.7, "600 K": 55.5, "1000 K": 68.1}, "isochoric_heat_capacity_J_per_K_mol_atoms": {"50 K": 9.8, "100 K": 16.6, "200 K": 21.8, "298 K": 23.4, "600 K": 24.5, "1000 K": 24.8}, "isochoric_specific_heat_at_298_K_J_per_g_K": 0.287, "mean_on_site_force_constant_N_per_m": {"Ag": 51, "Al": 167, "Sn": 194, "Se": 124}, "rms_displacement_along_one_axis_at_298_K_Å": {"Ag": 0.163, "Al": 0.12, "Sn": 0.11, "Se": 0.122}, "rms_displacement_along_one_axis_at_0_K_Å": {"Ag": 0.053, "Al": 0.055, "Sn": 0.04, "Se": 0.047}, "rms_displacement_by_axis_at_298_K_Å": {"Ag": {"c": 0.159, "perpendicular to c": 0.165}, "Al": {"c": 0.11, "perpendicular to c": 0.124}, "Sn": {"c": 0.111, "perpendicular to c": 0.11}, "Se": {"c": 0.123, "perpendicular to c": 0.122}}}, "structure": {"cell": {"a": 5.907, "c": 10.712}, "sites": [["Ag", "2a", 0, 0, 0], ["Al", "2c", 0, 0.5, 0.25], ["Sn", "2b", 0, 0, 0.5], ["Se", "8g", 0.2465, 0.2402, 0.3563]], "relaxed_in": "r²SCAN+rVV10", "starting_structure": "a calculated one from the Materials Project"}, "ground_state": {"method": "r²SCAN+rVV10", "program": "dft", "energy_above_hull_meV_per_atom": 14, "magnetic_order": "none"}, "notes_on_the_results": {"notes": ["For the interpolation, each force constant, apart from the dipoles' part, which is summed by Ewald's method, is shared among its pair's periodic images, with weights that fall as the seventh power of their distance, and the shares are then adjusted to meet Born and Huang's conditions of rotational invariance and zero stress. That leaves the modes at the superlattice's own wavevectors as they were calculated.", "The zone's boundary is listed only where a wave doubles the cell. The softest mode there has 50% of its kinetic energy on Se, 25% on Ag and 20% on Sn.", "The dispersion's lines are in the reciprocal axes of the conventional cell, and run from Γ up to the wave that doubles the primitive cell. A point with * is interpolated, which is least sure for the lowest branches, and can make a real mode imaginary, or an imaginary one real. At ζ = 0 the longitudinal modes have their shift for that direction."]}, "run_times": {"this_property": ["r²SCAN+rVV10 single point, 13 runs (7 atoms, 128 k-points): 17 to 55 s each on 4 vCPUs (AMD EPYC), summing to 7.8 min.", "r²SCAN+rVV10 single point, 38 runs (14 atoms, 64 k-points): 12 to 20 s each on 16 vCPUs (AMD EPYC), summing to 10 min.", "r²SCAN DFPT permittivity and Born charges with their ground state (7 atoms, 75 k-points, 6×6×6 k-mesh for the density and further k-points of its own for the field's response): 30 s on 16 vCPUs (AMD EPYC).", "phonopy, phonon spectrum and thermal properties from given force constants (7 atoms): 3 s on 4 vCPUs (AMD EPYC).", "phonopy, phonon spectrum and thermal properties from given force constants (7 atoms): 7 s on 1 vCPU (Intel Xeon).", "phonopy, phonon density of states from given force constants (7 atoms): 3 s on 1 vCPU (Intel Xeon).", "phonopy, phonon dispersion from given force constants (7 atoms): 1 s on 1 vCPU (Intel Xeon).", "Together these used 3.4 vCPU-hours."]}}